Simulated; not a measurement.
{"formula": "TiSn(BO3)2", "space_group": "R-3", "property": "phonon spectrum", "method": {"name": "harmonic phonons by finite displacements in r²SCAN", "program": "Our DFT code for the forces and phonopy 4.13 for the interpolation, with our own scripts for the force constants and sums", "known_error": "In our tests of r²SCAN, 11 of 136 crystals with a measured structure had an imaginary mode, and in 7 crystals whose lowest mode was at 20i to 73i cm⁻¹, VASP's lay within 9 cm⁻¹ of it."}, "notes": ["The force constants are from frozen waves at 4 distinct wavevectors, on a superlattice that is at least 9 Å across.", "The LO–TO splitting is from Born charges and ε∞ found by perturbation theory in our DFT code with r²SCAN.", "The optical frequencies at Γ are without the shift of the longitudinal modes.", "The zone's boundary is listed only where a wave doubles the cell.", "The dispersion's lines are in the reciprocal axes of the conventional cell, and run from Γ up to the wave that doubles the primitive cell. A point with * is interpolated, which is least sure for the lowest branches, and can make a real mode imaginary. At ζ = 0 the longitudinal modes have their shift for that direction. On a superlattice under 10 Å across, a low mode with * can be off by half or more, as one was in our test of HfVGe.", "A negative frequency is an imaginary one.", "Wavevectors q are in the reciprocal axes of the conventional cell.", "The values leave out spin–orbit coupling.", "The remaining notes are on the crystal's structure and ground state.", "The gap in r²SCAN is typically 20 to 30% too narrow, by our tests."], "caution": "Some of these results are doubtful; see the notes after them.", "values": {"has_imaginary_modes": true, "most_imaginary_frequency_cm-1": -88, "most_imaginary_at": "q = (0, 1/2, 1)", "highest_frequency_cm-1": 1358, "optical_frequencies_at_gamma_cm-1": [-82, 65, 65, 180, 182, 182, 219, 219, 250, 304, 304, 372, 373, 373, 412, 592, 592, 616, 616, 691, 722, 969, 994, 1198, 1198, 1223, 1223], "highest_longitudinal_frequency_at_gamma_cm-1": 1351, "frequencies_at_zone_boundary_cm-1": {"q = (0, 1/2, 1)": [-88, -47, 37, 68, 119, 167, 188, 200, 221, 234, 282, 290, 306, 321, 343, 347, 382, 421, 577, 599, 603, 649, 706, 707, 968, 971, 1212, 1215, 1220, 1358], "q = (1/2, 0, 1/2)": [46, 58, 96, 97, 154, 162, 189, 215, 239, 250, 264, 270, 293, 297, 357, 363, 405, 409, 583, 598, 631, 632, 702, 706, 969, 971, 1210, 1222, 1239, 1328], "q = (0, 0, 3/2)": [56, 56, 81, 81, 125, 125, 137, 138, 216, 276, 276, 277, 320, 320, 342, 342, 397, 476, 601, 601, 609, 609, 727, 747, 982, 995, 1210, 1210, 1213, 1213]}, "dispersion_cm-1": {"(ζ, 0, 0)": {"ζ = 0": [-82, 0, 0, 0, 65, 111, 180, 182, 182, 219, 228, 250, 304, 372, 373, 373, 412, 487, 592, 610, 616, 616, 691, 722, 969, 994, 1198, 1223, 1223, 1351], "ζ = 3/4*": [43, 54, 85, 99, 109, 149, 164, 180, 216, 247, 269, 281, 316, 331, 346, 359, 392, 434, 582, 608, 611, 629, 715, 720, 966, 979, 1210, 1221, 1237, 1286], "ζ = 3/2": [-88, -47, 37, 68, 119, 167, 188, 200, 221, 234, 282, 290, 306, 321, 343, 347, 382, 421, 577, 599, 603, 649, 706, 707, 968, 971, 1212, 1215, 1220, 1358]}, "(ζ, ζ, 0)": {"ζ = 0": [-82, 0, 0, 0, 65, 111, 180, 182, 182, 219, 228, 250, 304, 372, 373, 373, 412, 487, 592, 610, 616, 616, 691, 722, 969, 994, 1198, 1223, 1223, 1351], "ζ = 1/3*": [-35, 31, 74, 113, 177, 192, 208, 212, 221, 239, 252, 258, 316, 321, 329, 353, 374, 405, 570, 603, 617, 648, 704, 705, 967, 967, 1212, 1223, 1247, 1329], "ζ = 1/2": [-88, -47, 37, 68, 119, 167, 188, 200, 221, 234, 282, 290, 306, 321, 343, 347, 382, 421, 577, 599, 603, 649, 706, 707, 968, 971, 1212, 1215, 1220, 1358]}, "(0, 0, ζ)": {"ζ = 0": [0, 0, 0, 65, 65, 162, 182, 182, 219, 219, 246, 250, 304, 304, 373, 373, 412, 479, 592, 592, 616, 616, 722, 750, 984, 994, 1198, 1198, 1223, 1223], "ζ = 3/4*": [40, 40, 75, 75, 80, 149, 149, 159, 229, 252, 252, 266, 306, 306, 364, 364, 405, 478, 595, 595, 614, 614, 724, 748, 983, 995, 1202, 1202, 1220, 1220], "ζ = 3/2": [56, 56, 81, 81, 125, 125, 137, 138, 216, 276, 276, 277, 320, 320, 342, 342, 397, 476, 601, 601, 609, 609, 727, 747, 982, 995, 1210, 1210, 1213, 1213]}}, "density_of_states": {"bin_width_cm-1": 100, "percent_of_modes": [10, 13, 17, 14, 4, 5, 9, 6, 0, 7, 0, 0, 11, 3], "percent_imaginary": 2.4}, "mean_frequency_cm-1": null, "zero_point_energy_meV_per_atom": null, "vibrational_entropy_J_per_K_mol_atoms": null, "isochoric_heat_capacity_J_per_K_mol_atoms": null}, "structure": {"cell": {"a": 4.898, "c": 16.073}, "sites": [["Ti", "3a", 0, 0, 0], ["Sn", "3b", 0, 0, 0.5], ["B", "6c", 0, 0, 0.264], ["O", "18f", 0.0266, 0.4233, 0.4048]], "relaxed_in": "r²SCAN", "starting_structure": "a calculated one, made by putting other elements into a structure from the Materials Project or the Crystallography Open Database and relaxing it with the learned potential PET-OMat"}, "ground_state": {"method": "r²SCAN", "program": "our DFT code", "energy_above_hull_meV_per_atom": 66, "magnetic_order": "none"}, "notes_on_the_results": {"notes": ["There are imaginary modes at 2 of the 4 wavevectors that were calculated. The lowest calculated mode is 88i cm⁻¹ at q = (0, 1/2, 1). It has 66% of its kinetic energy on O and 26% on Sn. O moves furthest. So the crystal would distort at 0 K, unless zero-point motion prevents it. Heat can make such a structure stable, which harmonic phonons can't show.", "The sums over the modes don't count as values, since they need every mode to be real. With every imaginary mode, which is 2.4% of all, taken as a real one of the same size, the sums over the zone give a mean frequency of 495 cm⁻¹, a zero-point energy of 92.0 meV per atom, and at 298 K an entropy of 19.0 and a heat capacity of 16.3 J/(K·mol of atoms). The lowest gap in the spectrum runs from 487 to 566 cm⁻¹."]}, "run_times": {"this_property": ["Our DFT code, r²SCAN single point, 13 runs (10 atoms, 200 k-points): 11 to 26 s each on 4 vCPUs (Intel Xeon), summing to 4.7 min.", "Our DFT code, r²SCAN single point, 38 runs (20 atoms, 100 k-points): 6 to 16 s each on 16 vCPUs, summing to 5.5 min.", "Our DFT code, r²SCAN DFPT permittivity and Born charges with their ground state (10 atoms, 196 k-points, further k-points of its own for the field's response): 9 s on 16 vCPUs (AMD EPYC).", "phonopy, phonon spectrum and thermal properties from given force constants (10 atoms): 6 s on 4 vCPUs (AMD EPYC).", "phonopy, phonon density of states from given force constants (10 atoms): 4 s on 4 vCPUs (AMD EPYC).", "phonopy, phonon dispersion from given force constants (10 atoms): 2 s on 4 vCPUs (AMD EPYC).", "Together these used 1.8 vCPU-hours."]}}